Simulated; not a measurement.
{"formula": "MgV8O20", "space_group": "Pm", "property": "effective masses", "method": {"name": "HSE06 without spin–orbit coupling or phonons, as the bare bands' conductivity masses, averaged over each edge's carriers at 300 K", "program": "dft", "known_error": "We have no test on magnets or on bands so narrow or on so narrow a gap, and in our tests on 15 crystals without moments and with gaps over 1 eV, HSE06's electron masses were typically 10% from the measured ones, while holes' are less sure."}, "notes": ["Those differ slightly, which adds to the error of any difference between the runs, and can by itself fail a check.", "HSE06 can hold up moments and open a false gap in a compound that is really a metal, as many with one d electron or a mixed valence are.", "Coordinates of k are in the reciprocal axes of the conventional cell.", "The remaining notes are on the crystal's structure and ground state.", "r²SCAN+U+rVV10 can choose the wrong magnetic order, or give one to a crystal that really has none.", "A U can give moments to a compound with one d electron that really has none, as it does the metal SrVO₃, and VO₂, whose ions really pair."], "caution": "Some of these results are doubtful; see the notes after them.", "values": {"electron_mass_mₑ": 3.5, "electron_mass_in_the_lightest_direction_mₑ": 1.2, "electron_mass_in_the_heaviest_direction_mₑ": "over 50", "electron_density_of_states_mass_mₑ": 5.4, "effective_density_of_conduction_states_at_300_K_per_cm3": 3.1e+20, "hole_mass_mₑ": 6.0, "hole_mass_in_the_lightest_direction_mₑ": 2.1, "hole_mass_in_the_heaviest_direction_mₑ": "over 50", "hole_density_of_states_mass_mₑ": 4.2, "effective_density_of_valence_states_at_300_K_per_cm3": 2.1e+20}, "structure": {"cell": {"a": 9.811, "b": 3.564, "c": 10.162, "beta": 89.81}, "sites": [["Mg", "1a", -0.0003, 0, 0.0032], ["V", "1a", 0.0807, 0, 0.3972], ["V", "1a", 0.272, 0, 0.7559], ["V", "1a", 0.5815, 0, 0.6663], ["V", "1a", 0.7776, 0, 0.2873], ["V", "1b", 0.0189, 0.5, 0.7592], ["V", "1b", 0.2131, 0.5, 0.1915], ["V", "1b", 0.5223, 0.5, 0.2603], ["V", "1b", 0.7178, 0.5, 0.8741], ["O", "1a", 0.0733, 0, 0.8171], ["O", "1a", 0.1445, 0, 0.5403], ["O", "1a", 0.2166, 0, 0.2552], ["O", "1a", 0.3526, 0, 0.8894], ["O", "1a", 0.4058, 0, 0.6348], ["O", "1a", 0.5857, 0, 0.2395], ["O", "1a", 0.6537, 0, 0.5278], ["O", "1a", 0.716, 0, 0.8148], ["O", "1a", 0.872, 0, 0.1551], ["O", "1a", 0.9005, 0, 0.4138], ["O", "1b", 0.0867, 0.5, 0.3418], ["O", "1b", 0.1113, 0.5, 0.0584], ["O", "1b", 0.2198, 0.5, 0.7297], ["O", "1b", 0.3925, 0.5, 0.1448], ["O", "1b", 0.441, 0.5, 0.3945], ["O", "1b", 0.5867, 0.5, 0.7277], ["O", "1b", 0.6436, 0.5, 0.0118], ["O", "1b", 0.7287, 0.5, 0.3062], ["O", "1b", 0.8964, 0.5, 0.9117], ["O", "1b", 0.9158, 0.5, 0.6401]], "relaxed_in": "r²SCAN+U+rVV10 (U = 1 eV on V)", "starting_structure": "a calculated one from the Materials Project"}, "ground_state": {"method": "r²SCAN+U+rVV10", "program": "dft", "energy_above_hull_meV_per_atom": 48, "magnetic_order": "ferromagnetic", "kind_of_order_is_decided_in_this_method": false}, "notes_on_the_results": {"notes": ["Electrons at 300 K, from the DFT code's levels in HSE06, without spin–orbit coupling, which isn't set up here for magnets. The sums are on a k-mesh of 792 points, calculated only where there are carriers. HSE06's levels were found at 113 distinct points, and give a gap of 0.98 eV. The electrons lie in one valley at the zone-boundary point k = (0.5, 0, 0.5). The valley that holds the edge is spread out in k, with states within 26 meV of the edge up to 0.44 Å⁻¹ from it.", "Over all their valleys, the conductivity mass is 1.16 mₑ along b, 640 along a and over 1000 along c, with a harmonic mean of 3.47. Within the layers the mass runs from 1.16 mₑ along b to 640 along a, with a harmonic mean of 2.31, or 2.26 with the heavier counted as 50. The density-of-states mass is 5.37 mₑ, and so the complexity factor is 1.9, which is that mass over the conductivity mass's harmonic mean in all three directions, both unrounded, to the power 3/2. Among the calculated states within 0.1 eV of the edge, the next band of its spin lies at least 0.47 eV higher at the same wavevector.", "A mass over 50 mₑ is only rough.", "HSE06 can misplace one valley, or one part of a long or heavy one, against another by 0.1 eV. The assured values, the least that such an error leaves, are 4.22 mₑ for the density-of-states mass and 1.7 for the complexity factor, with no valley beyond 0.2 eV moved towards the edge. They also allow for a tilt of the band by up to 0.1 eV between the edge and states far from it. Within such an error, in any valley, the conductivity mass is about 3.00 to 3.47 mₑ as the harmonic mean, 1.07 to 1.16 in the lightest direction and 32.0 to over 1000 in the heaviest.", "The electrons' edge is of the majority spin. The density-of-states mass is that of one band with both spins which would hold as many carriers. The masses are averaged over any magnetic domains, with the moments held in their order, which a real crystal may have lost at 300 K.", "Holes at 300 K, from the DFT code's levels in HSE06, without spin–orbit coupling, which isn't set up here for magnets. The sums are on a k-mesh of 648 points, calculated only where there are carriers. HSE06's levels were found at 138 distinct points, and give a gap of 0.98 eV. The holes lie in one valley at the zone-boundary point k = (0, 0.5, 0).", "Over all their valleys, the conductivity mass is 2.08 mₑ along b, 89 at 2° from the normal to the bc plane and 180 at 2° from c, with a harmonic mean of 6.03. Within the layers the mass runs from 2.08 mₑ along b to 89 along a, with a harmonic mean of 4.07, or 4.00 with the heavier counted as 50. The density-of-states mass is 4.19 mₑ, and so the complexity factor is 0.6, which is that mass over the conductivity mass's harmonic mean in all three directions, both unrounded, to the power 3/2. Among the calculated states within 0.1 eV of the edge, the next band of its spin lies at least 0.27 eV lower at the same wavevector. At the centre of the edge's valley, the two are 0.36 eV apart.", "HSE06 can misplace one valley, or one part of a long or heavy one, against another by 0.1 eV. The assured values, the least that such an error leaves, are 3.37 mₑ for the density-of-states mass and 0.6 for the complexity factor, with no valley beyond 0.2 eV moved towards the edge. They also allow for a tilt of the band by up to 0.1 eV between the edge and states far from it. Within such an error, in any valley, the conductivity mass is about 4.48 to 6.03 mₑ as the harmonic mean, 1.82 to 2.08 in the lightest direction and 19.3 to 180 in the heaviest.", "The holes' edge is of the majority spin. The density-of-states mass is that of one band with both spins which would hold as many carriers. The masses are averaged over any magnetic domains, with the moments held in their order, which a real crystal may have lost at 300 K.", "Real carriers in bands so narrow often hop as small polarons, which are left out.", "The remaining notes are on the crystal's structure and ground state.", "The magnetic order is undecided, since the lowest states are too close to rank with confidence.", "The ground state's Fermi level lies about 0.6 eV above a gap of about 1.5 eV, with 2 electrons between them for every 29 atoms.", "The crystal comes out as a metal with its U, which suits insulators: a U favours moments, and an order of charges or orbitals that would open a gap can be missed."]}, "run_times": {"this_property": ["HSE06 single point with band energies, 37 runs (29 atoms, 48 k-points, spin-polarised): from 2.9 min (bands at 3 k-points) to 5.3 min (bands at 8 k-points) on 16 vCPUs (AMD EPYC), summing to 2.7 h.", "PBEsol+U single point, 2 runs (29 atoms, 6 k-points, spin-polarised): 13 to 14 s each on 4 vCPUs (AMD EPYC).", "PBEsol+U search for the lowest filling of the orbitals (29 atoms, 6 k-points, spin-polarised, light settings): 42 s on 4 vCPUs (AMD EPYC).", "HSE06 single point with band energies (29 atoms, 48 k-points, bands at 3 k-points, spin-polarised): 6.6 min on 32 vCPUs (AMD EPYC).", "Together these used 47 vCPU-hours."]}}